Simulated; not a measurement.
{"formula": "SrLaAgIn", "space_group": "F-43m", "property": "Bader charges", "method": {"name": "r²SCAN, with Bader's analysis of the density", "program": "our DFT code", "known_error": "In our tests on over 100 crystals, our DFT code's and VASP's mean charges of an element differed by 0.01 e in the median, and by about 0.3 e at most, in perchlorates, where our DFT code's match a calculation with all the electrons."}, "notes": ["A Bader charge is not an oxidation state: in a salt it's usually smaller, and in an alloy it also counts how the atoms share the space.", "Our own script averages the atoms' charges, and gives any maximum of the density on a bond between two like atoms of a non-metal or metalloid to those atoms.", "Electrons between the atoms, as in an electride, count as an atom's unless the density has a maximum there."], "values": {"mean_charges_e": {"Sr": 1.3, "La": 1.28, "Ag": -1.12, "In": -1.47}, "mean_basin_volumes_Å3": {"Sr": 20.5, "La": 27.1, "Ag": 33.8, "In": 40.4}}, "structure": {"cell": {"a": 7.867}, "sites": [["Sr", "4a", 0, 0, 0], ["La", "4b", 0.5, 0.5, 0.5], ["Ag", "4c", 0.25, 0.25, 0.25], ["In", "4d", 0.75, 0.75, 0.75]], "relaxed_in": "r²SCAN", "starting_structure": "a calculated one from the Alexandria database"}, "ground_state": {"method": "r²SCAN", "program": "our DFT code", "energy_above_hull_meV_per_atom": 54, "magnetic_order": "none"}, "run_times": {"this_property": ["Our DFT code, r²SCAN single point with Bader charges (4 atoms, 12×12×12 k-mesh): 14 s on 4 vCPUs (AMD EPYC)."]}}